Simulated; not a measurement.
{"formula": "La2Ni2Al", "space_group": "Immm", "property": "relaxed structure and formation energy", "method": {"name": "r²SCAN", "program": "dft", "known_error": "On alloys and other crystals with few anions or none in our tests, it missed measured formation enthalpies by 0.05 eV per atom and volumes by 1.5% on average. Its competing phases and elements may have used any of our builds. Put on one zero, their energies agreed within 0.13 meV per atom in nine of ten, but about one magnetic run in fifty ended in another state."}, "notes": ["A learned potential took the relaxation's first steps, and DFT finished it. No distortion of lower symmetry was looked for, except any that an order of spins or orbitals brings, so the crystal may be unstable against one.", "The hull is built from a list of measured and predicted phases of these elements, in the same method. Most of those were relaxed by a learned potential and then loosely by DFT, which in a few left the potential's cell as it was.", "In our tests the cohesive energies of 22 transition metals missed by 0.4 eV per atom on average, and a compound carries its elements' errors in proportion.", "The states at the Fermi level are averaged over about 0.1 eV.", "The formation energy is relative to double hcp La, ferromagnetic fcc Ni and fcc Al."], "values": {"formation_energy_eV_per_atom": -0.401, "energy_above_hull_meV_per_atom": 24, "cohesive_energy_eV_per_atom": 4.55, "band_gap_eV": 0.0, "states_at_fermi_level_per_eV_per_atom": 0.75, "unenhanced_sommerfeld_coefficient_mJ_per_K2_per_mol_of_atoms": 1.77, "density_g_per_cm3": 6.72, "volume_Å3_per_atom": 20.85, "magnetic_order": "none", "dimensions_of_bonding": 3, "is_polar": false, "nearest_neighbours_Å": {"Ni–Al": 2.57, "La–Ni": 2.95}, "neighbours": {"La": "6 Ni (2 at 2.95 and 4 at 3.10 Å), 4 Al (2 at 3.27 and 2 at 3.39 Å) and 5 La (1 at 3.47 and 4 at 3.62 Å)", "Ni": "2 Al at 2.57 Å, 2 Ni at 2.77 Å and 6 La (2 at 2.95 and 4 at 3.10 Å)", "Al": "4 Ni at 2.57 Å and 8 La (4 at 3.27 and 4 at 3.39 Å) [icosahedron]"}, "lowest_mixture_of_other_formulas": [{"formula": "LaNiAl", "space_group": "C2/m", "share_of_atoms": 0.6, "formation_energy_eV_per_atom": -0.532, "structure_is_from": "OQMD"}, {"formula": "LaNi", "space_group": "Cmcm", "share_of_atoms": 0.4, "formation_energy_eV_per_atom": -0.264, "structure_is_from": "the Materials Project"}], "energy_above_that_mixture_meV_per_atom": 24}, "structure": {"cell": {"a": 4.335, "b": 5.546, "c": 8.673}, "sites": [["La", "4i", 0, 0, 0.2998], ["Ni", "4g", 0, 0.2499, 0], ["Al", "2b", 0, 0.5, 0.5]], "relaxed_in": "r²SCAN", "before_relaxation": {"source": "a calculated one from the Alexandria database", "space_group": "Immm", "cell": {"a": 4.331, "b": 5.557, "c": 8.74}, "sites": [["La", "4i", 0, 0, 0.2983], ["Ni", "4g", 0, 0.2566, 0], ["Al", "2b", 0, 0.5, 0.5]]}}, "notes_on_the_results": {"notes": ["Learned potentials relaxed some other structures of this formula and put them higher, and DFT didn't calculate them, so one may still be lower. The nearest are in space groups Pbam and P4/mbm, and are estimated to lie about 40 and 50 meV per atom higher.", "The relaxed crystal is itself among the listed phases, one built by analogy.", "No lower state came from starting with parallel or opposed spins."]}, "run_times": {"relaxation_and_ground_state": ["The learned potential PET-OMat, first guess at the structure, which DFT may not use (5 atoms): 7 s on 4 vCPUs (Intel Xeon).", "r²SCAN single point, 10 runs: from 6 s (5 atoms, 384 k-points, light settings) to 19 s (10 atoms, 160 k-points, spin-polarised, light settings) on 4 vCPUs (AMD EPYC), summing to 2.2 min.", "r²SCAN single point, 2 runs (10 atoms, 192 k-points, spin-polarised, light settings): 12 s each on 16 vCPUs (AMD EPYC).", "r²SCAN relaxation (5 atoms, 432 k-points, 6 steps): 18 s on 4 vCPUs (AMD EPYC).", "r²SCAN single point with band energies (5 atoms, 480 k-points, bands at 313 k-points): 21 s on 4 vCPUs (AMD EPYC).", "Together these used 18 vCPU-minutes."]}}